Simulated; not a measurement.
{"formula": "ScCr2B4", "space_group": "Immm", "property": "altermagnetism and spin splitting", "method": {"name": "r²SCAN", "program": "dft", "known_error": "Its classing of a given order agreed with a second analysis for all 137 antiferromagnets in our tests, so it is as sure as the calculated order and structure."}, "notes": ["In the calculated order, spins are opposed in half of the Cr–Cr pairs at 2.79 Å and in all at 3.02 Å. The real crystal's pattern can be another.", "The remaining notes are on the crystal's structure and ground state.", "r²SCAN puts the magnetic metals Cr, Fe and Co too low in energy beside many of their compounds, so one that has been made can seem unstable, most of all where that element is among its competing phases.", "r²SCAN can give a metal moments that are too large, or that the real one lacks, and can choose the wrong order."], "caution": "The crystal's structure or ground state is in some doubt; see the notes after the results.", "structure": {"cell": {"a": 3.018, "b": 3.302, "c": 13.194}, "sites": [["Sc", "2a", 0, 0, 0], ["Cr", "4j", 0.5, 0, 0.1866], ["B", "4i", 0, 0, 0.4283], ["B", "4j", 0.5, 0, 0.3581]], "relaxed_in": "r²SCAN", "starting_structure": "a calculated one from the Alexandria database"}, "values": {"is_altermagnet": false, "largest_spin_moment_within_a_sphere_μB": 2.11}, "ground_state": {"method": "r²SCAN", "program": "dft", "energy_above_hull_meV_per_atom": 76, "magnetic_order": "antiferromagnetic"}, "notes_on_the_results": {"notes": ["It isn't an altermagnet, since a translation takes one spin's atoms to the other's, which makes the two spins' bands the same at every k-point. None of the orders that were searched is one.", "The remaining notes are on the crystal's structure and ground state.", "In its magnetic order, a distortion strains the crystal by up to 0.6%, which is averaged out in the structure that is given."]}}